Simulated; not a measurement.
{"formula": "Zn2SnSiAs4", "space_group": "I-4", "property": "band gap under pressure", "method": {"name": "r²SCAN, from cells of slightly less and more volume with the shape and atoms relaxed, at 0 K", "program": "dft", "known_error": "In our tests of r²SCAN on nine mostly stiff crystals without moments, the gap's dE/d ln V was on average 1.0 eV from the measured one and its dE/dP 7 meV per GPa, though a soft crystal's error per GPa can be many times that."}, "notes": ["The slopes leave out spin–orbit coupling, which can change them."], "structure": {"cell": {"a": 5.731, "c": 11.359}, "sites": [["Zn", "2a", 0, 0, 0], ["Zn", "2c", 0, 0.5, 0.25], ["Sn", "2b", 0, 0, 0.5], ["Si", "2d", 0, 0.5, 0.75], ["As", "8g", 0.2298, 0.2454, 0.8672]], "relaxed_in": "r²SCAN", "starting_structure": "a calculated one from the Open Quantum Materials Database"}, "values": {"gap_slope_with_pressure_meV_per_GPa": 88.2, "gap_slope_with_log_volume_eV": -6.08, "least_direct_gap_slope_with_log_volume_eV": -6.08, "hydrostatic_bulk_modulus_GPa": 68.9}, "ground_state": {"method": "r²SCAN", "program": "dft", "energy_above_hull_meV_per_atom": 7, "band_gap_eV": 0.98, "band_gap_with_spin_orbit_eV": 0.88, "magnetic_order": "none"}, "notes_on_the_results": {"notes": ["With 2% less and more volume (steps of 0.02 in ln V), and the shape and atoms relaxed, the pressure changes by +1.44 and −1.32 GPa, which is a bulk modulus of 68.9 GPa. Each 1% of volume changes a by 0.34% and c by 0.32%.", "The r²SCAN gap changes by +122 meV when squeezed and by −121 meV when stretched, so dE/d ln V is −6.08 eV and dE/dP is 88.2 meV per GPa.", "The gap stays direct, so the least direct gap has nearly the same slope.", "The remaining notes are on the crystal's structure and ground state.", "At its size, the gap in r²SCAN is typically 20 to 40% too narrow, by our tests, and can be under half the real one."]}, "run_times": {"this_property": ["r²SCAN relaxation in a fixed cell, 5 runs (8 atoms, 200 k-points): from 6 s (1 step) to 22 s (5 steps) on 16 vCPUs (AMD EPYC), summing to 53 s.", "r²SCAN single point with band energies, 3 runs (8 atoms, bands at 44 k-points): from 11 s (4×4×4 k-mesh) to 15 s (128 k-points) on 4 vCPUs (AMD EPYC), summing to 38 s.", "Together these used 17 vCPU-minutes."]}}